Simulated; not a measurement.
{"series": "Splitting the dimer of B(SMe)Z2, in the gas", "what_changes": "the ligand Z", "about": "These values are gathered from the members' own records, and the series may have further members that aren't given here. A pair of members is compared in the methods that have both. The methods disagree on it if two put it in opposite orders, each by more than any stated margin, and it's otherwise too close to tell if one is within that margin. Signs are counted likewise. A percentage is null where the mean size is within the margin. Agreement between methods doesn't show that they're right.", "quantities": [{"quantity": "the reaction's enthalpy at 298 K, in kJ/mol", "methods_and_checks": ["Single points, in Gaussian bases, on PBE0-D3(BJ) structures, with shared vibrational and spin–orbit terms. CCSD(T) is in a triple-zeta basis, with MP2's correction to quadruple zeta. A member may never have been made. The check that follows covers only the members that are marked as within it. On 20 measured enthalpies of splitting dimers (halides of Li, Na, K, Al, Ga, In, Sn and Fe, and Al2Me6), ωB97M-V is off by a mean of 5 kJ/mol (3.1%), and passes the marks that were set beforehand."], "members": [{"member": "BH2(SMe) (Z = H)", "note": "The dimer is bridged by 2 SMe.", "ωB97M-V": 82.0, "PBE0-D3(BJ)": 103.5, "r²SCAN-D4": 89.0, "ωB97M(2)": 81.5, "CCSD(T)": 79.6}, {"member": "BMe2(SMe) (Z = Me)", "note": "The dimer is bridged by 2 SMe.", "ωB97M-V": 34.9, "PBE0-D3(BJ)": 50.0, "r²SCAN-D4": 34.8, "ωB97M(2)": 36.7, "CCSD(T)": 39.7}, {"member": "BCl2(SMe) (Z = Cl)", "note": "The dimer is bridged by 2 SMe.", "ωB97M-V": 36.1, "PBE0-D3(BJ)": 50.6, "r²SCAN-D4": 31.5, "ωB97M(2)": 36.0, "CCSD(T)": 35.6}], "agreement": {"margin": 4.0, "all methods": {"on_each_member's_sign": {"agree": 3, "disagree": 0}, "on_each_pair's_order": {"agree": 2, "disagree": 0, "too_close_to_tell": 1}}, "PBE0-D3(BJ) against ωB97M-V": {"on_each_member's_sign": {"agree": 3, "disagree": 0}, "on_each_pair's_order": {"agree": 2, "disagree": 0, "too_close_to_tell": 1}, "mean_difference": 17.0, "mean_absolute_difference_as_percent_of_the_mean_size": 33.4, "mean_absolute_difference_in_changes_between_members_as_percent_of_their_mean_size": 14.9}, "r²SCAN-D4 against ωB97M-V": {"on_each_member's_sign": {"agree": 3, "disagree": 0}, "on_each_pair's_order": {"agree": 2, "disagree": 0, "too_close_to_tell": 1}, "mean_difference": 0.767, "mean_absolute_difference_as_percent_of_the_mean_size": 7.6, "mean_absolute_difference_in_changes_between_members_as_percent_of_their_mean_size": 24.6}, "ωB97M(2) against ωB97M-V": {"on_each_member's_sign": {"agree": 3, "disagree": 0}, "on_each_pair's_order": {"agree": 2, "disagree": 0, "too_close_to_tell": 1}, "mean_difference": 0.4, "mean_absolute_difference_as_percent_of_the_mean_size": 1.6, "mean_absolute_difference_in_changes_between_members_as_percent_of_their_mean_size": 4.9}, "CCSD(T) against ωB97M-V": {"on_each_member's_sign": {"agree": 3, "disagree": 0}, "on_each_pair's_order": {"agree": 2, "disagree": 0, "too_close_to_tell": 1}, "mean_difference": 0.633, "mean_absolute_difference_as_percent_of_the_mean_size": 5.0, "mean_absolute_difference_in_changes_between_members_as_percent_of_their_mean_size": 15.3}}}]}